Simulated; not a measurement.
{"formula": "ZnNbO3F", "space_group": "C2/m", "property": "lattice thermal conductivity", "of": {"temperature_K": 600}, "method": {"name": "the phonons' Boltzmann equation with three-phonon, four-phonon and isotope scattering, and wave-like tunnelling between branches, on forces from r²SCAN", "program": "The DFT code, phono3py 4.13 and FourPhonon 1.3, with our own scripts for the force constants", "known_error": "In our test of r²SCAN near 300 K on 7 crystals with such strongly damped phonons, it was typically a factor of 1.4 from the measured value, and mostly too low."}, "notes": ["The crystal is taken as perfectly ordered, and any mixing of its elements on one kind of site, as in a solid solution, would usually lower the conductivity, and greatly if their masses differ widely.", "The conductivity is a mean over directions, for the perfect lattice as it is at 0 K, whether or not that survives to this temperature.", "The force constants were fitted to the forces in 118 randomly displaced supercells, with Born charges found by perturbation theory with r²SCAN.", "The strongest bonds set the cubic forces' share, which says little of a loosely held atom.", "The carriers' medians are weighted by the heat that each mode carries, and that of the free path needn't be the product of the other two. These medians follow whichever modes still carry the heat, so more scattering can raise them.", "Branches are counted from the lowest at each wavevector.", "The phonons' mesh has 546 wavevectors, and a listed mode's share of the heat is that of all its equivalent wavevectors together. The modes nearest Γ also stand for the longer waves that the mesh misses, so their shares, and those of the lowest frequencies, depend on the mesh. The four-phonon rates are sampled at random, so the lifetime and share of a mode that is scattered mostly that way can be far off.", "Tunnelling between branches is in the conductivity, and is left out of the shares of the heat and of the medians.", "Wavevectors q are in the reciprocal axes of the conventional cell.", "The remaining notes are on the crystal's structure and ground state.", "In a wide-gap oxide of Ti, V, Nb, Ta, Mo or W, the gap in r²SCAN is typically 0 to 15% below the measured edge of absorption, by our tests."], "caution": "Some of these results are doubtful; see the notes after them.", "structure": {"cell": {"a": 13.351, "b": 3.801, "c": 6.634, "beta": 107.28}, "sites": [["Zn", "4i", 0.0891, 0, 0.203], ["Nb", "4i", 0.1824, 0, 0.7856], ["O", "4i", 0.0661, 0, 0.8831], ["O", "4i", 0.1286, 0, 0.5078], ["O", "4i", 0.2748, 0, 0.1481], ["F", "4i", 0.3467, 0, 0.7843]], "relaxed_in": "r²SCAN", "starting_structure": "a calculated one from the Open Quantum Materials Database"}, "values": {"conductivity_W_per_m_K": 2.8, "conductivity_by_axis_W_per_m_K": {"a": 1.9, "b": 3.4, "c": 3.1}, "principal_conductivities_W_per_m_K": [1.8, 3.1, 3.4], "isotopically_pure_conductivity_W_per_m_K": 2.8, "conductivity_in_100_nm_grains_W_per_m_K": 2.4, "conductivity_by_axis_within_one_100_nm_grain_W_per_m_K": {"a": 1.7, "b": 3.0, "c": 2.7}, "frequency_below_which_heat_is_carried_in_100_nm_grains_cm-1": {"50%": 79, "90%": 569}, "percent_of_heat_by_the_lowest_three_branches_in_100_nm_grains": 60, "lattice_thermal_diffusivity_mm2_per_s": 0.96, "isochoric_heat_capacity_MJ_per_m3_K": 2.87, "heat_carriers": {"median_free_path_nm": 7.3, "median_speed_km_per_s": 2.9, "median_lifetime_ps": 2.3, "percent_of_heat_capacity_that_carries_half_the_heat": 1.4}, "frequency_below_which_heat_is_carried_cm-1": {"50%": 66, "90%": 452}, "percent_of_heat_by_frequency_cm-1": {"0 to 100": 64, "100 to 200": 15, "200 to 300": 6, "300 to 400": 3, "400 to 500": 2, "500 to 600": 2, "600 to 700": 3, "over 700": 5}, "percent_of_heat_by_branch": {"1": 26, "2": 27, "3": 13, "4": 3, "5": 2, "6": 2, "7 to 36": 28}, "modes_that_carry_the_most_heat": [{"branch": 2, "at": "q = (0, 1/13, 0)", "equivalent_wavevectors": 2, "frequency_cm-1": 20, "speed_km_per_s": 3.0, "lifetime_ps": 53, "percent_of_heat": 3.4}, {"branch": 2, "at": "q = (0, 0, 1/7)", "equivalent_wavevectors": 2, "frequency_cm-1": 21, "speed_km_per_s": 2.9, "lifetime_ps": 46, "percent_of_heat": 3.0}, {"branch": 1, "at": "q = (0, 0, 1/7)", "equivalent_wavevectors": 2, "frequency_cm-1": 20, "speed_km_per_s": 2.8, "lifetime_ps": 41, "percent_of_heat": 2.6}, {"branch": 1, "at": "q = (0, 1/13, 1/7)", "equivalent_wavevectors": 4, "frequency_cm-1": 23, "speed_km_per_s": 2.7, "lifetime_ps": 18, "percent_of_heat": 1.8}, {"branch": 2, "at": "q = (1/3, 1/13, 0)", "equivalent_wavevectors": 4, "frequency_cm-1": 35, "speed_km_per_s": 3.2, "lifetime_ps": 11, "percent_of_heat": 1.8}, {"branch": 3, "at": "q = (0, 1/13, 0)", "equivalent_wavevectors": 2, "frequency_cm-1": 44, "speed_km_per_s": 6.2, "lifetime_ps": 6.3, "percent_of_heat": 1.7}, {"branch": 1, "at": "q = (1/3, 0, −1/7)", "equivalent_wavevectors": 2, "frequency_cm-1": 25, "speed_km_per_s": 2.9, "lifetime_ps": 21, "percent_of_heat": 1.5}, {"branch": 3, "at": "q = (0, 1/13, 1/7)", "equivalent_wavevectors": 4, "frequency_cm-1": 66, "speed_km_per_s": 6.2, "lifetime_ps": 2.8, "percent_of_heat": 1.5}], "heat_capacity_weighted_anharmonic_linewidth_percent_of_frequency": 6.5, "cubic_forces_at_classical_thermal_displacements_percent_of_harmonic": 21, "four_phonon_percent_of_heat_carrying_phonons_scattering": 17, "tunnelling_percent_of_conductivity": 24}, "ground_state": {"method": "r²SCAN", "program": "dft", "energy_above_hull_meV_per_atom": 21, "magnetic_order": "none"}, "notes_on_the_results": {"notes": ["The direction of the lowest principal value lies 2° from the normal to b and c.", "The conductivity would be 17% higher without four-phonon scattering, and 1% lower in the relaxation-time approximation.", "Our own correction for the longest sound waves, which phono3py's mesh samples poorly, gives 9% of the conductivity.", "The grains' walls are taken to scatter every phonon. The conductivity in grains includes 0.67 W/(m K) of tunnelling, which was calculated again with the walls' scattering added to the modes' widths. The values by axis within one grain include tunnelling.", "Tunnelling isn't calculated again for the mean values without four-phonon scattering and with one isotope of each element, but is held at 0.67 W/(m K).", "By the fitted force constants, the lowest optical mode at Γ is 96 cm⁻¹, moving the atoms mostly along b, with 91% of its kinetic energy on Zn; and the lowest mode of the waves that double the cell, at the zone-boundary point q = (1, 0, 0), is 22 cm⁻¹, moving the atoms mostly along b, with 45% of its kinetic energy on Nb, 25% on Zn and 23% on O. Under 40 cm⁻¹ the fit can be off by tens of cm⁻¹, and can hide a weak instability. A mode can be low because its atoms are heavy, so these shares needn't show which atom is held most loosely.", "At 600 K its phonons are strongly damped. Heat then also shifts their frequencies, which is left out, and can change the value by a third or more.", "A separate calculation of its harmonic spectrum, by frozen waves, found no imaginary mode at its own wavevectors.", "The remaining notes are on the crystal's structure and ground state.", "The crystal's relaxation began in space group P-1 with 12 atoms in the primitive cell, and ended within 0.03 Å of the higher symmetry of space group C2/m."]}, "run_times": {"this_property": ["Drawing of randomly displaced supercells: 2 s on 4 vCPUs (AMD EPYC).", "r²SCAN single point, 96 runs: from 12 s (36 atoms, 2×2×2 k-mesh) to 24 s (48 atoms, 2×2×2 k-mesh) on 4 vCPUs (AMD EPYC), summing to 29 min.", "r²SCAN single point, 26 runs: from 8 s (36 atoms, 18 k-points) to 13 s (60 atoms, 2×2×2 k-mesh) on 16 vCPUs (AMD EPYC), summing to 4.7 min.", "r²SCAN DFPT permittivity and Born charges with their ground state (12 atoms, 60 k-points, further k-points of its own for the field's response): 14 s on 16 vCPUs (AMD EPYC).", "phono3py and FourPhonon, phonon Boltzmann transport with three-phonon scattering and randomly sampled four-phonon processes, after a fit of force constants to given forces (12 atoms, 546 three-phonon q-points): 6.0 min on 16 vCPUs (AMD EPYC).", "Together these used 4.9 vCPU-hours."]}}